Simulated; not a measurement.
{"formula": "C6H18Si2Te", "space_group": "C2/c", "property": "Bader charges", "method": {"name": "r²SCAN+rVV10, with Bader's analysis of the density", "program": "our DFT code", "known_error": "In our tests on over 100 crystals, our DFT code's and VASP's mean charges of an element differed by 0.01 e in the median, and by about 0.3 e at most, in perchlorates, where our DFT code's match a calculation with all the electrons."}, "notes": ["A Bader charge is not an oxidation state: in a salt it's usually smaller, and in an alloy it also counts how the atoms share the space.", "Our own script averages the atoms' charges, and gives any maximum of the density on a bond between two like atoms of a non-metal or metalloid to those atoms.", "The values leave out spin–orbit coupling.", "The remaining notes are on the crystal's structure and ground state.", "In a crystal of molecules, the gap in r²SCAN+rVV10 was typically 35 to 45% narrower than by G₀W₀ in our tests."], "values": {"mean_charges_e": {"Si": 2.63, "C": -0.81, "H": 0.03, "Te": -0.94}, "mean_basin_volumes_Å3": {"Si": 6.3, "C": 14.6, "H": 7.5, "Te": 51.5}}, "structure": {"cell": {"a": 9.446, "b": 10.891, "c": 11.594, "beta": 103.93}, "sites": [["Si", "8f", 0.1883, 0.1157, 0.2099], ["C", "8f", 0.1033, 0.2432, 0.1092], ["C", "8f", 0.2025, 0.3236, 0.6455], ["C", "8f", 0.1943, 0.4795, 0.8637], ["H", "8f", 0.0259, 0.2973, 0.1445], ["H", "8f", 0.0461, 0.2071, 0.0226], ["H", "8f", 0.1195, 0.2599, 0.6612], ["H", "8f", 0.105, 0.4238, 0.8807], ["H", "8f", 0.1475, 0.3979, 0.5888], ["H", "8f", 0.147, 0.4431, 0.3076], ["H", "8f", 0.1894, 0.3054, 0.0961], ["H", "8f", 0.2422, 0.0152, 0.5516], ["H", "8f", 0.2296, 0.2257, 0.403], ["Te", "4e", 0, 0.9674, 0.25]], "relaxed_in": "r²SCAN+rVV10", "starting_structure": "a calculated one from the Materials Project"}, "ground_state": {"method": "r²SCAN+rVV10", "program": "our DFT code", "energy_above_hull_meV_per_atom": 28, "magnetic_order": "none"}, "run_times": {"this_property": ["Our DFT code, r²SCAN+rVV10 single point with Bader charges (54 atoms, 75 k-points): 13 s on 16 vCPUs (AMD EPYC)."]}}